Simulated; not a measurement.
{"formula": "Y3Mg2Sb3O14", "space_group": "R-3m", "property": "relaxed structure and formation energy", "method": {"name": "r²SCAN", "program": "dft", "known_error": "On oxides and halides in our tests, it missed measured formation enthalpies by 0.07 eV per atom and volumes by 1% on average. Its competing phases and elements may have used one too. Put on one zero, their energies agreed within 0.13 meV per atom in nine of ten, but about one magnetic run in fifty ended in another state."}, "notes": ["The values with spin–orbit coupling rest on a further run, with no atom moved. All the others leave it out.", "The hull is built from a list of measured and predicted phases of these elements, in the same method. Most of those were relaxed by a learned potential and then loosely by DFT, which in a few left the potential's cell as it was.", "In our tests the cohesive energies of 22 transition metals missed by 0.4 eV per atom on average, and a compound carries its elements' errors in proportion.", "A label such as Mg1 counts that element's sites, in the structure's order.", "Our list of phases has no other structure of this formula, so none was compared.", "The gap in r²SCAN is typically 20 to 30% too narrow, by our tests."], "caution": "Some of these results are doubtful; see the notes after them.", "structure": {"cell": {"a": 7.315, "c": 17.252}, "sites": [["Y", "9d", 0.5, 0, 0.5], ["Mg", "3a", 0, 0, 0], ["Mg", "3b", 0, 0, 0.5], ["Sb", "9e", 0.5, 0, 0], ["O", "6c", 0, 0, 0.1168], ["O", "18h", 0.136, 0.864, 0.6891], ["O", "18h", 0.146, 0.854, 0.4444]], "relaxed_in": "r²SCAN", "before_relaxation": {"source": "a guess, made by putting other elements into another crystal's structure, and relaxing or resizing it with learned potentials", "space_group": "R-3m", "cell": {"a": 7.317, "c": 17.274}, "sites": [["Y", "9d", 0.5, 0, 0.5], ["Mg", "3a", 0, 0, 0], ["Mg", "3b", 0, 0, 0.5], ["Sb", "9e", 0.5, 0, 0], ["O", "6c", 0, 0, 0.1169], ["O", "18h", 0.1369, 0.8631, 0.6894], ["O", "18h", 0.1456, 0.8544, 0.4445]]}}, "values": {"formation_energy_eV_per_atom": -2.709, "energy_above_hull_meV_per_atom": 0, "cohesive_energy_eV_per_atom": 5.58, "band_gap_eV": 3.87, "gap_is_direct": false, "least_direct_gap_eV": 3.9, "density_g_per_cm3": 5.64, "volume_Å3_per_atom": 12.11, "magnetic_order": "none", "formation_energy_with_spin_orbit_eV_per_atom": -2.704, "band_gap_with_spin_orbit_eV": 3.88, "least_direct_gap_with_spin_orbit_eV": 3.9, "dimensions_of_bonding": 3, "is_polar": false, "nearest_neighbours_Å": {"Sb–O": 1.93, "Mg–O": 2.02, "Y–O": 2.28}, "neighbours": {"Y": "8 O (2 at 2.28, 4 at 2.45 and 2 at 2.52 Å) [distorted YO₈ cube]", "Mg1": "8 O (2 at 2.02 and 6 at 2.53 Å, the nearest two 180° apart)", "Mg2": "6 O at 2.08 Å [MgO₆ octahedron, angles 80 to 100°]", "Sb": "6 O (2 at 1.93 and 4 at 1.99 Å) [SbO₆ octahedron, angles 82 to 98°]", "O1": "1 Mg at 2.02 Å and 3 Y at 2.28 Å", "O2": "2 Sb at 1.99 Å (134° apart), 1 Y at 2.52 Å and 1 Mg at 2.53 Å", "O3": "1 Sb at 1.93 Å, 1 Mg at 2.08 Å and 2 Y at 2.45 Å"}, "shortest_distances_of_other_pairs_Å": {"Y–Mg": 3.57, "Y–Sb": 3.57, "Mg–Sb": 3.57, "Y–Y": 3.66, "Sb–Sb": 3.66}, "lowest_mixture_of_other_formulas": [{"formula": "YSbO4", "space_group": "P-1", "share_of_atoms": 0.409, "formation_energy_eV_per_atom": -2.629, "structure_is_from": "the Materials Project"}, {"formula": "Mg4Sb2O9", "space_group": "P-3c1", "share_of_atoms": 0.341, "formation_energy_eV_per_atom": -2.375, "structure_is_from": "Alexandria"}, {"formula": "Y3SbO7", "space_group": "Cmcm", "share_of_atoms": 0.25, "formation_energy_eV_per_atom": -3.247, "structure_is_from": "the Materials Project"}], "energy_above_that_mixture_meV_per_atom": -12}, "notes_on_the_results": {"notes": ["A learned potential took the relaxation's first steps, and DFT finished it. Its relaxation looked for no distortion of lower symmetry, except any that an order of spins or orbitals brings. A separate calculation of its harmonic phonons, in the same method, gave an imaginary mode. That may mean that the crystal would distort at 0 K. These values are for the structure as given.", "Through its 8 O, Y shares edges with 4 Y, 4 Mg and 4 Sb. Through its 8 O, Mg1 shares edges with 6 Y and 6 Sb. Through its 6 O, Mg2 shares edges with 6 Y, and corners with 6 Sb. Through its 6 O, Sb shares edges with 4 Y and 2 Mg, and corners with 2 Mg and 4 Sb (Sb–O–Sb 134°).", "The formation energy is relative to hcp Y (ferromagnetic in r²SCAN, unlike the real metal; the moments lower that metal by about 40 meV per Y atom), hcp Mg, rhombohedral Sb and O₂ molecules.", "The relaxed crystal is itself among the listed phases, one built by analogy with a form of Sm₃Mg₂Sb₃O₁₄.", "No moments survive from a start with parallel spins.", "The band gap is indirect, from the zone-boundary point k = (0, 0, 1.5) to Γ. The least direct gap lies at Γ. Here k is in the reciprocal axes of the conventional cell."]}, "run_times": {"relaxation_and_ground_state": ["The learned potential PET-MAD, first guess at the structure, which DFT may not use (22 atoms): 9 s on 4 vCPUs (AMD EPYC).", "r²SCAN single point, 3 runs (22 atoms): from 8 s (3×3×3 k-mesh) to 19 s (50 k-points, spin-polarised) on 4 vCPUs (AMD EPYC), summing to 44 s.", "r²SCAN relaxation (22 atoms, 50 k-points, 5 steps): 10 s on 16 vCPUs (AMD EPYC).", "r²SCAN single point with band energies (22 atoms, 50 k-points, bands at 33 k-points): 10 s on 16 vCPUs (Intel Xeon).", "r²SCAN single point with band energies, 4 runs (22 atoms, 50 k-points): from 11 s (bands at 7 k-points) to 17 s (bands at 15 k-points) on 4 vCPUs (AMD EPYC), summing to 52 s.", "r²SCAN+SOC single point with band energies (22 atoms, 3×3×3 k-mesh, bands at 10 k-points): 10 s on 16 vCPUs (AMD EPYC).", "Together these used 15 vCPU-minutes."]}}